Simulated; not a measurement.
{"formula": "NaBiO2", "space_group": "C2/c", "property": "infrared spectrum", "method": {"name": "r²SCAN, from the harmonic vibrations at Γ and the Born charges", "program": "dft", "known_error": "In our tests of r²SCAN on 200 measured infrared and Raman lines of 41 crystals, half of the frequencies were within 1.6% and nine in ten within 7%, soft ones worst, but no intensity was compared with a measurement."}, "notes": ["By symmetry, the optical modes are 5Ag + 7Bg, seen in Raman spectra alone; and 4Au + 5Bu, seen in infrared spectra alone.", "Only a few kinds of bond are examined in naming a mode's motion, so it may also stretch others.", "The lines are at their harmonic, transverse frequencies. Stability away from Γ wasn't calculated. Intensities are areas, averaged over directions and for a mole of the formula as it's written. A relative one has the largest as 100, and is null where symmetry forbids the line. Brackets give the direction of the field that is absorbed. Only the main shares of the kinetic energy are given.", "The values leave out spin–orbit coupling.", "The remaining notes are on the crystal's structure and ground state.", "The gap in r²SCAN is typically 20 to 30% too narrow, by our tests."], "caution": "Some of these results are doubtful; see the notes after them.", "values": {"infrared_active_lines": 9, "strongest_line_cm-1": 242, "its_intensity_km_per_mol": 962, "total_intensity_km_per_mol": 2796, "highest_polar_longitudinal_frequency_cm-1": 589, "lines": [{"frequency_cm-1": 75, "symmetry": "Bg", "relative_intensity": null, "raman_active": true, "kinetic_energy": "Bi 88%"}, {"frequency_cm-1": 116, "symmetry": "Bu (⊥ b)", "relative_intensity": 16, "raman_active": false, "kinetic_energy": "O 65%, Na 33%"}, {"frequency_cm-1": 122, "symmetry": "Ag", "relative_intensity": null, "raman_active": true, "kinetic_energy": "Bi 88%"}, {"frequency_cm-1": 133, "symmetry": "Bg", "relative_intensity": null, "raman_active": true, "kinetic_energy": "Na 50%, Bi 29%, O 21%"}, {"frequency_cm-1": 137, "symmetry": "Bg", "relative_intensity": null, "raman_active": true, "kinetic_energy": "Bi 73%"}, {"frequency_cm-1": 143, "symmetry": "Au (∥ b)", "relative_intensity": 9, "raman_active": false, "kinetic_energy": "Na 89%"}, {"frequency_cm-1": 144, "symmetry": "Bu (⊥ b)", "relative_intensity": 13, "raman_active": false, "kinetic_energy": "Na 62%, O 21%, Bi 17%"}, {"frequency_cm-1": 148, "symmetry": "Ag", "relative_intensity": null, "raman_active": true, "kinetic_energy": "Na 91%"}, {"frequency_cm-1": 195, "symmetry": "Bu (⊥ b)", "relative_intensity": 8, "raman_active": false, "kinetic_energy": "Na 53%, O 34%"}, {"frequency_cm-1": 195, "symmetry": "Bg", "relative_intensity": null, "raman_active": true, "kinetic_energy": "O 62%, Na 37%"}, {"frequency_cm-1": 227, "symmetry": "Bg", "relative_intensity": null, "raman_active": true, "kinetic_energy": "Na 96%"}, {"frequency_cm-1": 237, "symmetry": "Ag", "relative_intensity": null, "raman_active": true, "kinetic_energy": "O 85%"}, {"frequency_cm-1": 242, "symmetry": "Bu (⊥ b)", "relative_intensity": 100, "raman_active": false, "kinetic_energy": "O 65%, Na 34%", "motion": "stretches Bi–O"}, {"frequency_cm-1": 264, "symmetry": "Au (∥ b)", "relative_intensity": 6, "raman_active": false, "kinetic_energy": "O 90%"}, {"frequency_cm-1": 324, "symmetry": "Bg", "relative_intensity": null, "raman_active": true, "kinetic_energy": "O 95%", "motion": "stretches Bi–O"}, {"frequency_cm-1": 357, "symmetry": "Au (∥ b)", "relative_intensity": 5, "raman_active": false, "kinetic_energy": "O 99%", "motion": "stretches Bi–O"}, {"frequency_cm-1": 382, "symmetry": "Ag", "relative_intensity": null, "raman_active": true, "kinetic_energy": "O 100%", "motion": "stretches Bi–O"}, {"frequency_cm-1": 417, "symmetry": "Bu (⊥ b)", "relative_intensity": 82, "raman_active": false, "kinetic_energy": "O 91%", "motion": "stretches Bi–O"}, {"frequency_cm-1": 446, "symmetry": "Bg", "relative_intensity": null, "raman_active": true, "kinetic_energy": "O 95%", "motion": "stretches Bi–O"}, {"frequency_cm-1": 480, "symmetry": "Ag", "relative_intensity": null, "raman_active": true, "kinetic_energy": "O 96%", "motion": "stretches Bi–O"}, {"frequency_cm-1": 494, "symmetry": "Au (∥ b)", "relative_intensity": 52, "raman_active": false, "kinetic_energy": "O 94%", "motion": "stretches Bi–O"}]}, "structure": {"cell": {"a": 7.374, "b": 7.223, "c": 5.883, "beta": 127.64}, "sites": [["Na", "4e", 0, 0.1275, 0.25], ["Bi", "4e", 0, 0.6182, 0.25], ["O", "8f", 0.2114, 0.4237, 0.249]], "relaxed_in": "r²SCAN", "starting_structure": "a measured one from the Crystallography Open Database"}, "ground_state": {"method": "r²SCAN", "program": "dft", "energy_above_hull_meV_per_atom": 0, "magnetic_order": "none"}, "notes_on_the_results": {"notes": ["The second strongest line, at 417 cm⁻¹, is 82% as strong as the strongest, so a small error could make them change places.", "The Born charges, as means over directions and each element's atoms, are 1.16 for Na, 3.46 for Bi and −2.31 for O. A line's dipole needn't follow from the mean Born charges, since their principal values run from 2.57 to 4.96 for Bi and from −3.74 to −1.02 for O."]}, "run_times": {"this_property": ["r²SCAN DFPT Γ-point phonons, permittivity and Born charges with their ground state (8 atoms, 120 k-points, further k-points of its own for the field's response): 30 s on 16 vCPUs (AMD EPYC)."]}}